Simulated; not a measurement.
{"formula": "HgGa2Br8", "space_group": "C2/c", "property": "electric field gradients and quadrupole couplings", "method": {"name": "r²SCAN+rVV10", "program": "dft", "known_error": "These runs use's own PAW data, which differ from the ground state's."}, "notes": ["The gradients are for atoms at rest. Vzz is the tensor's principal value of largest size. A coupling is the size of eQVzz/h, for the isotope's tabulated quadrupole moment Q (Stone, IAEA, INDC(NDS)-0833, 2021). A site's number counts its element's sites in the structure's order.", "Spin–orbit coupling is left out, which can move the gradients at and beside Hg. In our tests it moved some heavy elements' by next to nothing, and Bi's in Bi₂Se₃ by over half.", "We haven't compared a gradient at Hg with measurement, so the known error doesn't cover it.", "The remaining notes are on the crystal's structure and ground state.", "The gap of a halide in r²SCAN+rVV10 is typically 25 to 35% too narrow, by our tests."], "caution": "The crystal's structure or ground state is in some doubt; see the notes after the results.", "values": {"sites": {"Hg": {"Vzz_1e21_V_per_m2": -10.1, "asymmetry": 0.01, "Vzz_axis": "towards a neighbouring Br", "isotope": "201Hg", "quadrupole_coupling_size_MHz": 94.1, "highest_NQR_line_MHz": 47.1}, "Ga": {"Vzz_1e21_V_per_m2": -4.28, "asymmetry": 0.57, "isotope": "69Ga", "quadrupole_coupling_size_MHz": 17.7, "highest_NQR_line_MHz": 9.32}, "Br1": {"Vzz_1e21_V_per_m2": 33.3, "asymmetry": 0.78, "isotope": "79Br", "quadrupole_coupling_size_MHz": 249, "highest_NQR_line_MHz": 136}, "Br2": {"Vzz_1e21_V_per_m2": 34.8, "asymmetry": 0.68, "isotope": "79Br", "quadrupole_coupling_size_MHz": 260, "highest_NQR_line_MHz": 140}, "Br3": {"Vzz_1e21_V_per_m2": -33.5, "asymmetry": 0.58, "isotope": "79Br", "quadrupole_coupling_size_MHz": 250, "highest_NQR_line_MHz": 132}, "Br4": {"Vzz_1e21_V_per_m2": 44.7, "asymmetry": 0.02, "isotope": "79Br", "quadrupole_coupling_size_MHz": 334, "highest_NQR_line_MHz": 167}}}, "structure": {"cell": {"a": 18.341, "b": 8.1, "c": 12.582, "beta": 132.72}, "sites": [["Hg", "4e", 0, -0.0192, 0.25], ["Ga", "8f", 0.0886, 0.2656, 0.5334], ["Br", "8f", 0.076, 0.243, 0.1888], ["Br", "8f", 0.0971, 0.2726, 0.7296], ["Br", "8f", 0.1625, 0.0174, 0.5401], ["Br", "8f", 0.1707, 0.4915, 0.5501]], "relaxed_in": "r²SCAN+rVV10", "starting_structure": "a calculated one from the Alexandria database"}, "ground_state": {"method": "r²SCAN+rVV10", "program": "dft", "energy_above_hull_meV_per_atom": 0, "magnetic_order": "none"}, "notes_on_the_results": {"notes": ["The remaining notes are on the crystal's structure and ground state.", "The crystal's relaxation moved far from the starting structure."]}, "run_times": {"this_property": ["r²SCAN+rVV10 single point with electric field gradients (22 atoms, 60 k-points): 33 s on 4 vCPUs (Intel Xeon)."]}}